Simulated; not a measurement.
{"material": "amorphous Si₆₀Na₂₂Sr₁₁Y₇ oxide", "family": "silicate glasses and oxynitrides", "design": {"base": "Si", "second": "Sr", "second_percent": 11, "third": "Na", "third_percent": 22, "fourth": "Y", "fourth_percent": 7, "nitrogen": 0}, "nominal_atomic_percent": {"Na": 8.71, "O": 60.4, "Si": 23.76, "Sr": 4.36, "Y": 2.77}, "method": "One cell of this glass, which learned potentials quenched from the melt and DFT then relaxed. One cell's values scatter about the glass's. Springs kept the hot anions from pairing. So fast a quench leaves more disorder than a real glass has, and the composition may really crystallise or unmix. VASP then calculated the cells in r²SCAN+rVV10 at one k-point, without spin. A cell counts as relaxed if no force is over 0.15 eV/Å. A learned potential proposes how the ions follow a strain or a field, and directions in which it slides are pinned. That can leave one cell's modulus a fifth too high. The moduli are Voigt's averages, an upper bound. Neighbours are counted within 1.32 times the cation's usual distance to its three nearest anions, and their means are over the cations. The mean bond length averages each kind of bond's median. The formation energy is from the elements' crystals and molecules, whose runs had their own cutoff and k-meshes, with no correction. The electrons' responses are plain r²SCAN's. The spectrum is of independent electrons on a finer mesh, with the empty bands raised by HSE06's shift. Tauc's line is fitted where α is 30,000 to 200,000 per cm, and no gap is given where it ends well below the cells' lowest transitions. The index is at 633 nm, from ε∞ in a finite field, with that spectrum's dispersion.", "check_against_measurements": {"summary": "Against measurements on dense films and bulk glasses of oxides and oxynitrides, this method's mean error, and its root-mean-square error in a change, were: density 1% low and 5% (45 cases); Young's modulus 18% low and 21% (29 cases); index 1% high and 3% (34 cases); dielectric constant κ 3% low and 37% (76 cases); Tauc gap 13% low and 23% (31 cases, and 1 with no value). Over amorphous materials of all sorts, they were 1% high and 2% for 50 bond lengths, and 1% high and 13% for 53 coordination numbers. No formation energy or thermal conductivity was compared.", "properties": {"density": {"bar": "met", "least_change_taken_as_resolved": "12%"}, "Young's modulus": {"bar": "missed, with an error in a change of 21% (23% among films), against a bar of 11% and 64% for predicting no change", "least_change_taken_as_resolved": "26%"}, "refractive index": {"bar": "missed, with an error in a change of 4.1% among films, against a bar of 3.5% and 19% for predicting no change", "least_change_taken_as_resolved": "7%"}, "dielectric constant κ": {"bar": "missed, with an error in a change of 37% (45% among films), against a bar of 15% and 90% for predicting no change", "least_change_taken_as_resolved": "57%"}, "Tauc gap": {"bar": "missed, with an error in a change of 23%, against a bar of 9% and 39% for predicting no change", "least_change_taken_as_resolved": "26%"}, "mean bond length": {"bar": "missed, with an error in a change of 2.7% among films, against a bar of 2% and 22% for predicting no change", "least_change_taken_as_resolved": "4%"}, "mean coordination number": {"bar": "missed, with an error in a change of 13% (15% among films), against a bar of 10% and 69% for predicting no change", "least_change_taken_as_resolved": "17%"}}}, "atoms_in_the_cell": {"Na": 9, "O": 61, "Si": 24, "Sr": 4, "Y": 3}, "density_g_per_cm3": 2.745, "youngs_modulus_gpa": 62.722, "mean_coordination": 4.65, "mean_bond_length_angstrom": 2.017, "formation_energy_ev_per_atom": -2.971, "bulk_modulus_gpa": 42.775, "shear_modulus_gpa": 24.977, "failures": [], "structure_from_the_learned_potential": {"cubic_cell_side_angstrom": 11.489, "positions_angstrom": {"Na": [[11.299, 0.746, 1.624], [11.336, 4.855, 9.687], [7.38, 8.215, 5.869], [8.046, 10.771, 0.528], [4.9, 2.608, 7.15], [7.917, 4.654, 4.927], [5.003, 5.459, 5.57], [6.892, 11.394, 5.962], [9.72, 2.264, 6.344]], "O": [[2.867, 9.313, 9.413], [4.233, 7.845, 0.065], [3.01, 1.89, 8.606], [2.806, 2.495, 3.948], [3.302, 2.83, 11.094], [0.592, 6.705, 5.577], [5.871, 3.415, 5.207], [10.262, 9.636, 1.111], [1.7, 4.229, 8.704], [4.809, 1.017, 4.643], [9.333, 9.519, 7.734], [0.947, 7.991, 0.95], [7.413, 5.914, 7.701], [2.786, 0.012, 2.94], [8.748, 6.107, 11.022], [7.307, 1.457, 4.145], [6.651, 9.38, 7.779], [9.825, 6.383, 8.693], [8.028, 10.871, 9.59], [0.489, 2.06, 7.728], [6.338, 0.654, 0.947], [2.263, 0.128, 5.252], [2.608, 3.057, 6.468], [10.138, 0.882, 9.145], [6.327, 3.22, 0.062], [9.359, 4.323, 6.895], [7.801, 8.732, 3.173], [10.634, 6.212, 1.367], [8.781, 10.472, 5.272], [9.347, 6.871, 6.164], [6.188, 3.729, 8.893], [6.1, 6.017, 10.108], [9.08, 0.285, 2.444], [1.021, 11.172, 8.755], [8.119, 8.283, 9.692], [10.822, 9.028, 5.635], [4.571, 5.37, 1.027], [6.522, 6.685, 4.407], [10.82, 11.458, 6.747], [1.444, 5.868, 2.485], [2.921, 0.183, 10.605], [2.046, 9.152, 3.957], [6.229, 7.19, 1.684], [1.313, 5.49, 11.39], [7.872, 1.941, 9.956], [4.788, 5.83, 7.931], [8.047, 1.036, 7.444], [7.974, 2.653, 1.958], [0.161, 10.978, 3.519], [0.57, 3.503, 4.829], [0.278, 2.934, 2.224], [10.187, 4.786, 3.581], [8.278, 6.142, 2.514], [9.779, 2.359, 3.974], [5.202, 1.484, 9.796], [2.939, 4.976, 4.693], [0.919, 10.12, 11.124], [10.641, 8.054, 10.491], [10.282, 7.413, 3.747], [5.474, 2.646, 2.594], [3.798, 7.535, 2.625]], "Si": [[11.038, 3.375, 3.547], [3.574, 1.614, 10.121], [1.968, 10.503, 9.876], [10.7, 7.409, 5.396], [9.044, 5.762, 7.388], [9.895, 10.177, 6.363], [11.339, 8.96, 0.163], [1.887, 2.884, 7.932], [11.381, 0.612, 8.131], [3.235, 0.954, 4.221], [9.894, 6.136, 2.774], [5.853, 2.245, 4.16], [9.313, 7.208, 10.029], [0.763, 6.342, 1.115], [8.586, 1.628, 3.116], [4.586, 6.952, 1.362], [2.182, 3.619, 5.015], [1.63, 10.674, 4.01], [6.392, 2.554, 10.022], [8.501, 0.831, 8.929], [6.488, 2.134, 1.371], [6.161, 5.39, 8.621], [7.98, 9.531, 8.641], [7.138, 7.296, 3.082]], "Sr": [[2.649, 3.775, 1.727], [3.347, 5.214, 10.145], [3.011, 9.532, 1.327], [4.961, 8.283, 9.252]], "Y": [[7.004, 5.411, 0.489], [2.213, 6.973, 4.111], [9.716, 9.837, 3.294]]}}, "structure_relaxed_by_dft": {"cubic_cell_side_angstrom": 11.439, "positions_angstrom": {"Na": [[11.233, 0.776, 1.581], [11.32, 4.843, 9.715], [7.349, 8.169, 5.814], [7.987, 10.725, 0.523], [4.9, 2.51, 7.158], [7.876, 4.607, 4.864], [5.012, 5.404, 5.588], [6.81, 11.283, 5.933], [9.545, 2.189, 6.283]], "O": [[2.83, 9.276, 9.362], [4.198, 7.803, 0.046], [2.975, 1.887, 8.6], [2.816, 2.476, 3.949], [3.315, 2.825, 11.081], [0.615, 6.685, 5.569], [5.852, 3.374, 5.232], [10.159, 9.53, 1.086], [1.718, 4.264, 8.675], [4.801, 0.97, 4.646], [9.32, 9.515, 7.701], [0.953, 7.96, 0.943], [7.404, 5.871, 7.658], [2.767, 0.019, 2.918], [8.747, 6.02, 10.948], [7.286, 1.439, 4.129], [6.635, 9.329, 7.714], [9.822, 6.304, 8.619], [7.976, 10.804, 9.57], [0.469, 2.105, 7.725], [6.276, 0.651, 0.951], [2.242, 0.109, 5.236], [2.618, 3.039, 6.459], [10.063, 0.879, 9.086], [6.264, 3.211, 0.07], [9.315, 4.283, 6.766], [7.744, 8.7, 3.222], [10.604, 6.179, 1.348], [8.741, 10.466, 5.233], [9.318, 6.862, 6.12], [6.138, 3.715, 8.853], [6.088, 5.999, 10.069], [9.036, 0.29, 2.382], [1.002, 11.144, 8.706], [8.114, 8.212, 9.618], [10.788, 9.019, 5.591], [4.57, 5.349, 1.046], [6.482, 6.608, 4.381], [10.775, 0.024, 6.684], [1.441, 5.858, 2.524], [2.881, 0.182, 10.589], [1.985, 9.115, 3.9], [6.216, 7.188, 1.66], [1.354, 5.45, 11.377], [7.835, 1.943, 9.938], [4.777, 5.845, 7.883], [7.916, 1.019, 7.43], [7.919, 2.662, 1.954], [0.13, 10.982, 3.478], [0.588, 3.495, 4.812], [0.289, 2.932, 2.202], [10.139, 4.764, 3.569], [8.249, 6.13, 2.49], [9.748, 2.335, 3.954], [5.174, 1.454, 9.748], [2.967, 4.955, 4.678], [0.871, 10.086, 11.07], [10.631, 7.973, 10.407], [10.257, 7.393, 3.716], [5.426, 2.631, 2.612], [3.802, 7.533, 2.622]], "Si": [[11.002, 3.361, 3.538], [3.552, 1.603, 10.105], [1.931, 10.465, 9.834], [10.677, 7.396, 5.36], [9.024, 5.712, 7.308], [9.86, 10.166, 6.318], [11.272, 8.898, 0.147], [1.882, 2.905, 7.918], [11.321, 0.647, 8.083], [3.228, 0.933, 4.214], [9.862, 6.111, 2.755], [5.829, 2.217, 4.17], [9.3, 7.129, 9.951], [0.788, 6.315, 1.135], [8.553, 1.622, 3.089], [4.575, 6.937, 1.354], [2.197, 3.606, 5.009], [1.589, 10.642, 3.976], [6.346, 2.545, 9.986], [8.425, 0.821, 8.902], [6.429, 2.133, 1.376], [6.143, 5.378, 8.577], [7.956, 9.478, 8.594], [7.098, 7.26, 3.073]], "Sr": [[2.679, 3.771, 1.754], [3.37, 5.216, 10.118], [2.984, 9.502, 1.307], [4.923, 8.25, 9.181]], "Y": [[6.991, 5.382, 0.496], [2.258, 6.959, 4.133], [9.658, 9.798, 3.262]]}}, "run_times": ["melt and quench on the learned potential PET-MAD-S 1.6 (with VASP's single points, to correct its pressure), 6 runs (99 to 103 atoms): 3,937 to 8,478 s each on 4 vCPUs (AMD EPYC, Intel Xeon).", "r²SCAN+rVV10 relaxation in VASP, 6 runs (99 to 103 atoms): 788 to 7,534 s each on 16 vCPUs (AMD EPYC, Intel Xeon).", "r²SCAN response to a field in VASP, 4 runs (99 to 103 atoms): 1,985 to 2,696 s each on 16 vCPUs (AMD EPYC).", "r²SCAN+rVV10 force constants in VASP, 4 runs (99 to 103 atoms): 1,210 to 1,617 s each on 16 vCPUs (AMD EPYC).", "r²SCAN+rVV10 elastic constants in VASP, with no result: 1,996 s on 16 vCPUs (AMD EPYC).", "HSE06 levels in VASP, 4 runs (99 to 103 atoms): 190 to 366 s each on 16 vCPUs (AMD EPYC, Intel Xeon).", "r²SCAN optical spectrum in VASP, 4 runs (99 to 103 atoms): 738 to 917 s each on 16 vCPUs (AMD EPYC).", "r²SCAN response to a field in VASP (again, by damped steps, as the Born charges had missed their sum rule) (103 atoms): 1,936 s on 16 vCPUs (AMD EPYC).", "r²SCAN+rVV10 elastic constants in VASP, 5 runs (99 to 103 atoms): 1,573 to 3,048 s each on 16 vCPUs (AMD EPYC)."]}